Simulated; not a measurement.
{"step": "N2H4* → 2 NH2*", "covered_by": "N(CH3)2*, 3 in the cell, or 2.7 a nm²", "face": "Mo(110)", "about": "Part of a network of reactions for the thermal atomic layer deposition of Mo on itself. The slab was cut from the crystal at rev-vdW-DF2's lattice (a = 3.149 Å), and is 6.7 Å thick, with its lowest 50% of atoms held. In rev-vdW-DF2's tests of this slab with Cl, CO and an adatom, a finer k-mesh than the energies' moved an energy of adsorption by up to 0.03 eV (1.5%), a wider cell (where the site was the same) by 0.02 eV (0.8%), and more held layers by 0.02 eV (0.9%), where the percentages are of those energies' mean size. ", "method": "Plane-wave PAW DFT in our DFT code. rev-vdW-DF2 made the structures and vibrations, from starts that learned potentials proposed, and r²SCAN+rVV10, optB88-vdW and RPBE are single points on those structures. optB88-vdW is close kin to rev-vdW-DF2, so their agreement shows little. RPBE has no dispersion, so it binds large fragments too weakly, to the slab and to each other. A star marks what is adsorbed. Energies are electronic, with no zero-point energy unless they say so. PET-MAD ran with D3 dispersion. The slab is Mo64, with its lowest 32 atoms held, in a cell of 1.12 nm² by 22.5 Å, with a dipole correction. Its k-mesh is 2×2 shifted for structures and 3×3 for energies, which are extrapolated from a Gaussian smearing of 0.2 eV. Each energy had a search for lower electronic states. rev-vdW-DF2's also tested for a magnet, and the other methods have spin only where it found one. In a bond or a structure the slab's atoms are marked (s) and the layer's (l), and z is from the slab's highest atom under the layer alone. Atoms count as bonded within 1.22 times the sum of their covalent radii plus 0.1 Å, and hollows of different stacking aren't told apart. Wavenumbers are with the slab held still, so by the reduced mass the stretch of a bond to one of its atoms is too low, by up to about half where that atom is much the lighter. The layer is held still too, so the stretch of a heavy atom's bond to one of its light atoms can be several times too low. The layer's copies are spectators, and whatever the equation names is added to them. Every structure has that same count, which stay whole on the slab but are arranged anew, and its energy is taken against the layer alone, as its own search arranged it, which needn't be the lowest way. What is added can squeeze the spectators into the rest of a small cell, which can cost more than on a wide face at this coverage. Only a metal atom that is added, bare or in a complex, may bond to spectators, and not if one of its ligands is their like. Any other bond to one counts as another species, and so as another step. Whether such a layer would form, or last at a process's temperature, isn't tested here. Each reactant and product is at its lowest found, in a cell of its own with the whole layer.", "the_layer_alone_in_rev-vdW-DF2": {"copies_by_their_bonds": {"N to 2 Mo": 3}}, "search": "The learned potential PET-MAD began 18 scans and 40 guesses with the bonds half made, tried tops in 112 further arrangements of the spectators, and refined the lowest. DFT tried 3 of its lowest paths, and a lower one may exist. Moves between sites, of the spectators too, are taken to be faster than the step.", "known_errors": ["Against 15 barriers of small molecules on Ru, Rh, Ir and NiAl, derived from measurements (three are those of functionals that match molecular beams, one of them RPBE), the mean absolute error was 0.41 eV (46% of the mean size) in rev-vdW-DF2, 0.50 (55%) in r²SCAN+rVV10, 0.35 (39%) in optB88-vdW and 0.16 (18%) in RPBE. On average rev-vdW-DF2 put the 7 from the gas 0.56 eV (77%) too low, the 5 splittings on the surface 0.29 eV (31%) too low and the 3 recombinations 0.28 eV (22%) too high. In rev-vdW-DF2, 29 differences between them of over 0.2 eV (0.87 on average) were 58% off, and 86% had the right sign. So rev-vdW-DF2 missed our pass mark (0.2 eV and 25%, with differences under 50% off and 85% right in sign). RPBE met it. Trends between faces are barely tested. No measured case had a halogen, a precursor or a large ligand, or was on Mo or a silicide.", "That check is of clean faces. Among spectators only two values were checked, water's binding among O on Ru and CO's barrier to burning among O on Rh (with 0.44 of a layer, against the measured 0.5), and the mean absolute error was 0.18 eV (20% of the mean size) in rev-vdW-DF2, 0.33 (37%) in r²SCAN+rVV10, 0.18 (21%) in optB88-vdW and 0.27 (30%) in RPBE. These are too few for a pass.", "A lower arrangement may exist. A fragment that is no step's reactant has seldom had such a start.", "Of 161 random states and tops on covered faces, a search twice as long from another seed found one lower by over 0.1 eV for 29 (18%), by 1.12 eV at most, and only a higher one for 25. It found one for 1 of the 2 that had none.", "In 14 random cases with no spin in the narrower cells, VASP's r²SCAN+rVV10 gave the saddles' heights over their two ends within 0.008 eV of this program's on average (1.0% of their mean size), and 0.04 eV at worst."], "outcome": "The top is a saddle that was converged on DFT's forces, with a negative curvature along its mode. DFT relaxations from its two sides gave the structures before and after it. Those could stop at 0.05 eV/Å, so either may be a shelf and no true minimum.", "top_above_the_reactants_eV": {"covered": {"rev-vdW-DF2": 0.17, "r²SCAN+rVV10": 0.25, "optB88-vdW": 0.12, "RPBE": 0.18, "range": "0.13 eV, 72% of their mean size (0.13 eV without RPBE)"}, "clean": {"rev-vdW-DF2": 0.28, "r²SCAN+rVV10": 0.39, "optB88-vdW": 0.24, "RPBE": 0.27}}, "top_above_the_free_molecule_eV": {"covered": {"rev-vdW-DF2": -1.19, "r²SCAN+rVV10": -1.2, "optB88-vdW": -1.23, "RPBE": -0.28, "range": "0.95 eV, 97% of their mean size (0.04 eV without RPBE)", "signs": "agree"}, "clean": {"rev-vdW-DF2": -1.45, "r²SCAN+rVV10": -1.49, "optB88-vdW": -1.47, "RPBE": -0.64}}, "top_above_the_products_eV": {"covered": {"rev-vdW-DF2": 3.13, "r²SCAN+rVV10": 3.39, "optB88-vdW": 3.14, "RPBE": 3.12, "range": "0.27 eV, 8% of their mean size (0.26 eV without RPBE)"}, "clean": {"rev-vdW-DF2": 2.93, "r²SCAN+rVV10": 3.17, "optB88-vdW": 2.94, "RPBE": 2.84}}, "reaction_energy_eV": {"covered": {"rev-vdW-DF2": -2.96, "r²SCAN+rVV10": -3.13, "optB88-vdW": -3.02, "RPBE": -2.94, "range": "0.19 eV, 6% of their mean size (0.17 eV without RPBE)", "signs": "agree"}, "clean": {"rev-vdW-DF2": -2.65, "r²SCAN+rVV10": -2.78, "optB88-vdW": -2.7, "RPBE": -2.57}}, "rise_of_the_top_from_the_clean_face_eV": {"rev-vdW-DF2": 0.26, "r²SCAN+rVV10": 0.29, "optB88-vdW": 0.24, "RPBE": 0.36, "range": "0.12 eV, 42% of their mean size (0.05 eV without RPBE)", "signs": "agree"}, "rates": {"about": "By transition-state theory, at kT/h over the highest in free energy of the top and the two sides, with no tunnelling, diffusion or count of equivalent paths. Where two fragments meet, a constant is per site, and is to be multiplied by both coverages. The adsorbate's atoms vibrate harmonically on a rigid slab, with imaginary modes and those under 50 cm⁻¹ raised to that, which understates the entropy of what is loosely bound. They leave out the layer's own vibrations and the entropy of its arrangements.", "°C": [200, 300, 400], "forward": {"rev-vdW-DF2_zero_point_change_to_the_top_eV": -0.08, "rev-vdW-DF2_prefactor_over_the_top_at_300_°C_per_s": "1.1e+13", "log10_rate_constant_per_s": {"rev-vdW-DF2": [12.0, 12.3, 12.5], "r²SCAN+rVV10": [11.2, 11.6, 11.8], "optB88-vdW": [12.6, 12.7, 12.9], "RPBE": [12.0, 12.2, 12.4], "range": [1.4, 1.1, 1.1], "range_without_RPBE": [1.4, 1.1, 1.1]}}, "backward": {"rev-vdW-DF2_zero_point_change_to_the_top_eV": 0.01, "rev-vdW-DF2_prefactor_over_the_top_at_300_°C_per_s": "1.2e+13", "log10_rate_constant_per_s": {"rev-vdW-DF2": [-20.3, -14.4, -10.3], "r²SCAN+rVV10": [-23.0, -16.7, -12.3], "optB88-vdW": [-20.4, -14.6, -10.4], "RPBE": [-20.2, -14.4, -10.3], "range": [2.8, 2.3, 2.0], "range_without_RPBE": [2.7, 2.3, 2.0]}}, "from_the_gas": {"about": "Of an ideal gas that is trapped at every collision, and then either leaves or takes this step, on 15 sites a nm². It assumes a free way to where the path begins, which may be a ready hole in the layer, so the real chance may be orders of magnitude lower.", "collisions_per_site_and_s_at_10_Pa": [14000.0, 13000.0, 12000.0], "log10_chance_per_collision_if_the_way_in_is_free": {"rev-vdW-DF2": [0.0, 0.0, 0.0], "r²SCAN+rVV10": [0.0, 0.0, 0.0], "optB88-vdW": [0.0, 0.0, 0.0], "RPBE": [-0.8, -1.2, -1.5], "range": [0.8, 1.2, 1.5], "range_without_RPBE": [0.0, 0.0, 0.0]}}}, "in_rev-vdW-DF2": {"apart": {"N2H4*": "N to 1 Mo (×2)", "NH2*": "N to 2 Mo"}, "along_the_path": {"before": {"eV_against_the_top_on_the_structures_mesh": -0.15, "parting_N1–N4_Å": 1.49, "bonded": "N to 1 Mo (×2)"}, "top": {"eV_against_the_top_on_the_structures_mesh": 0.0, "parting_N1–N4_Å": 1.74, "bonded": "N to 1 Mo (×2)"}, "after": {"eV_against_the_top_on_the_structures_mesh": -2.37, "parting_N1–N4_Å": 3.98, "bonded": "N to 2 Mo; N to 1 Mo"}}, "at_the_top": {"bonds_to_the_slab_Å": {"N1–Mo(s)": [2.18], "N4–Mo(s)": [2.19]}, "own_bonds_Å": {"N1–H2": 1.03, "N1–H3": 1.03, "N1–N4": 1.74, "N4–H5": 1.03, "N4–H6": 1.03}, "bader_charge_e": -0.22, "bader_charges_e": {"N1": -0.83, "H2": 0.36, "H3": 0.36, "N4": -0.83, "H5": 0.36, "H6": 0.36}, "work_function_eV": {"the_layer_alone": 3.48, "with_it": 2.94}, "wavenumbers_cm-1": "554i 116 139 154 371 378 470 486 856 931 934 964 1430 1459 3273 3281 3388 3393", "to_the_nearest_spectators_Å": ["H5–H(l) 2.22", "H6–H(l) 2.43", "H3–H(l) 3.43"], "structure_Å": "N1 0.00 0.00 2.12; H2 0.28 0.82 2.68; H3 0.24 -0.85 2.64; N4 -1.74 -0.01 2.13; H5 -2.02 -0.79 2.74; H6 -1.97 0.87 2.59; Mo(s) 0.55 -0.04 0.01; Mo(s) -2.29 -0.03 0.01; H(l) -2.87 -2.74 3.37; H(l) -2.97 3.03 2.11; H(l) 3.60 -1.10 3.30"}}, "doubts": ["The barrier to getting through the layer from the gas has no estimate here, and may be what limits this step."], "run_times": ["a search for a fragment's layers with the learned potential PET-MAD (136 atoms): 2,316 s on 16 vCPUs (AMD EPYC).", "anneals by molecular dynamics, and relaxations with a learned potential, and not DFT (91 atoms): 99 s on one shared H100.", "relaxations with a learned potential, and not DFT (91 atoms): 2 s on one shared H100.", "rev-vdW-DF2 relaxation of a slab in our DFT code, 4 runs (91 atoms): 76 to 99 s each on 16 vCPUs (AMD EPYC).", "rev-vdW-DF2 single point on a slab in our DFT code, with a search for lower electronic states, 4 runs (91 to 97 atoms): 29 to 574 s each on 16 vCPUs (AMD EPYC, Intel Xeon).", "a search for a fragment's poses with the learned potential PET-MAD (70 atoms): 176 s on 16 vCPUs (AMD EPYC).", "a search for a step's saddles with the learned potential PET-MAD, 2 runs (70 to 97 atoms): 758 to 1,726 s each on 16 vCPUs (AMD EPYC).", "a search for a fragment's poses among spectators with the learned potential PET-MAD (97 atoms): 373 s on 16 vCPUs (AMD EPYC).", "rev-vdW-DF2 search for a saddle and its ends in our DFT code, with the learned potential PET-MAD choosing the steps (97 atoms): 800 s on 16 vCPUs (AMD EPYC).", "r²SCAN+rVV10 single point on a slab in our DFT code, with a search for lower electronic states, 2 runs (91 to 97 atoms): 149 to 415 s each on 16 vCPUs (AMD EPYC, Intel Xeon).", "optB88-vdW single point on a slab in our DFT code, with a search for lower electronic states, 2 runs (91 to 97 atoms): 122 to 137 s each on 16 vCPUs (Intel Xeon).", "RPBE single point on a slab in our DFT code, with a search for lower electronic states, 2 runs (91 to 97 atoms): 36 to 37 s each on 16 vCPUs (AMD EPYC).", "rev-vdW-DF2 force constants of an adsorbate by finite differences in our DFT code (97 atoms): 1,513 s on 16 vCPUs (Intel Xeon)."]}